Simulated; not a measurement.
{"formula": "K2Ca(CO3)2", "space_group": "R-3m", "property": "relaxed structure and ground state", "method": {"name": "rVV10", "program": "VASP 6.6.1", "in_general": "The crystal is relaxed with density functional theory in VASP, a plane-wave PAW code, using rVV10, a nonlocal van der Waals functional, with spin. DFT starts from a learned potential's guess (PET-MAD or PET-OMat) where that lies near the starting structure, and from the starting structure too where the guess goes far. A few collinear magnetic orders are tried wherever a moment survives, and the relaxation keeps the starting symmetry unless such an order lowers it. All this is at 0 K, for perfectly ordered crystals, without zero-point energy, spin–orbit coupling or a Hubbard U. VASP gives the energies, forces and stresses, and our own optimiser moves the atoms and the cell, with the stress corrected for the finite cutoff."}, "values": {"volume_Å3_per_atom": 13.73, "density_g_per_cm3": 2.62, "formation_energy_eV_per_atom": -2.154, "band_gap_eV": 4.25, "least_direct_gap_eV": 4.25, "magnetic_order": "none"}, "structure": {"cell": {"a": 5.406, "c": 17.902}, "sites": [["K", "6c", 0, 0, 0.2092], ["Ca", "3a", 0, 0, 0], ["C", "6c", 0, 0, 0.4127], ["O", "18h", 0.139, 0.861, 0.5868]], "relaxed_in": "rVV10", "starting_structure": "a measured one from the Crystallography Open Database", "before_relaxation": {"space_group": "R-3m", "cell": {"a": 5.382, "c": 18.156}, "sites": [["K", "6c", 0, 0, 0.2093], ["Ca", "3a", 0, 0, 0], ["C", "6c", 0, 0, 0.4117], ["O", "18h", 0.1378, 0.8622, 0.5875]]}}, "measured": ["Measured at an unlisted temperature: a = 5.382 Å and c = 18.156 Å (Effenberger and Langhof, Acta Crystallographica C, 1984; COD 9016684). The relaxed volume is 0.5% smaller. In the measured cell, the relaxed fractional coordinates put every atom within 0.02 Å of its measured place."], "notes_on_the_results": {"notes": ["Relaxed K₂Ca(CO₃)₂: space group R-3m, 11 atoms in the primitive cell, 13.73 Å³ per atom, 2.62 g/cm³", "Neighbours: K has 9 O (6 at 2.83 and 3 at 2.95 Å), 4 C (3 at 3.22 and 1 at 3.64 Å) and 3 K at 3.47 Å [3 more C at 3.89 Å]. Ca has 6 O at 2.31 Å [CaO₆ octahedron, angles 86 to 94°]. C has 3 O at 1.30 Å and 4 K (3 at 3.22 and 1 at 3.64 Å). O has 1 C at 1.30 Å, 1 Ca at 2.31 Å and 3 K (2 at 2.83 and 1 at 2.95 Å). The shortest K–Ca distance is 3.75 Å.", "Formation energy: −2.154 eV per atom, from bcc K (space group Im-3m), fcc Ca (space group Fm-3m), graphite (space group P6_3/mmc) and O₂ molecules.", "Magnetism: no moments survive from a start with parallel spins.", "Band gap (rVV10): 4.25 eV, direct, at Γ."]}, "run_times": {"this_calculation": ["VASP, rVV10 single point, 2 runs (11 atoms): 29 s (36 k-points, spin-polarised, light settings) and 66 s (196 k-points) on 16 vCPUs.", "The learned potential PET-OMat, finite-difference Hessian to precondition DFT's relaxation (11 atoms): 14 s on 4 vCPUs (AMD EPYC).", "VASP, rVV10 relaxation (11 atoms, 36 k-points, 3 steps): 65 s on 16 vCPUs (AMD EPYC).", "VASP, rVV10 single point with band energies (11 atoms, 108 k-points, bands at 73 k-points): 79 s on 16 vCPUs (AMD EPYC).", "Together these used 65 vCPU-minutes."]}}